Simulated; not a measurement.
{"formula": "SrHfS3", "space_group": "Pnma", "property": "lattice thermal conductivity", "of": {"temperature_K": 300}, "method": {"name": "the phonons' Boltzmann equation with three-phonon, four-phonon and isotope scattering, and wave-like tunnelling between branches, on forces from r²SCAN", "program": "The DFT code, phono3py 4.13 and FourPhonon 1.3, with our own scripts for the force constants", "known_error": "In our test of r²SCAN near 300 K on 44 crystals that are bonded in three dimensions, it lay typically 13% above single crystals' measured values and 50% above polycrystals', and one in ten was off by a factor of 2."}, "notes": ["The crystal is taken as perfectly ordered, and any mixing of its elements on one kind of site, as in a solid solution, would usually lower the conductivity, and greatly if their masses differ widely.", "The conductivity is a mean over directions, for the perfect lattice as it is at 0 K, whether or not that survives to this temperature.", "The force constants were fitted to the forces in 70 randomly displaced supercells, with Born charges found by perturbation theory with r²SCAN.", "The strongest bonds set the cubic forces' share, which says little of a loosely held atom.", "The carriers' medians are weighted by the heat that each mode carries, and that of the free path needn't be the product of the other two. These medians follow whichever modes still carry the heat, so more scattering can raise them.", "Branches are counted from the lowest at each wavevector.", "The phonons' mesh has 315 wavevectors, and a listed mode's share of the heat is that of all its equivalent wavevectors together. The modes nearest Γ also stand for the longer waves that the mesh misses, so their shares, and those of the lowest frequencies, depend on the mesh.", "Tunnelling between branches is in the conductivity, and is left out of the shares of the heat and of the medians.", "The grains' walls are taken to scatter every phonon. The values by axis within one grain have the bulk crystal's tunnelling.", "An element's sites are numbered in the order in which the structure lists them.", "Wavevectors q are in the reciprocal axes of the conventional cell.", "The values leave out spin–orbit coupling.", "The remaining notes are on the crystal's structure and ground state.", "The gap in r²SCAN is typically 20 to 30% too narrow, by our tests.", "With spin–orbit coupling a gap in r²SCAN is usually too narrow, so it needn't be nearer the real one than the gap without."], "caution": "The crystal's structure or ground state is in some doubt; see the notes after the results.", "values": {"conductivity_W_per_m_K": 2.2, "conductivity_by_axis_W_per_m_K": {"a": 2.4, "b": 2.3, "c": 1.9}, "isotopically_pure_conductivity_W_per_m_K": 2.2, "conductivity_in_100_nm_grains_W_per_m_K": 1.6, "conductivity_by_axis_within_one_100_nm_grain_W_per_m_K": {"a": 1.7, "b": 1.7, "c": 1.4}, "frequency_below_which_heat_is_carried_in_100_nm_grains_cm-1": {"50%": 53, "90%": 133}, "percent_of_heat_by_the_lowest_three_branches_in_100_nm_grains": 49, "lattice_thermal_diffusivity_mm2_per_s": 1.3, "isochoric_heat_capacity_MJ_per_m3_K": 1.65, "heat_carriers": {"median_free_path_nm": 29, "median_speed_km_per_s": 2.3, "median_lifetime_ps": 11, "percent_of_heat_capacity_that_carries_half_the_heat": 0.64}, "frequency_below_which_heat_is_carried_cm-1": {"50%": 45, "90%": 119}, "percent_of_heat_by_frequency_cm-1": {"0 to 20": 8, "20 to 40": 35, "40 to 60": 26, "60 to 80": 6, "80 to 100": 6, "100 to 120": 8, "120 to 140": 3, "140 to 160": 2, "over 160": 4}, "percent_of_heat_by_branch": {"1": 22, "2": 18, "3": 21, "4": 9, "5": 2, "6": 1, "7 to 60": 27}, "modes_that_carry_the_most_heat": [{"branch": 3, "at": "q = (1/7, 0, 0)", "equivalent_wavevectors": 2, "frequency_cm-1": 36, "speed_km_per_s": 5.1, "lifetime_ps": 32, "percent_of_heat": 4.9}, {"branch": 3, "at": "q = (0, 0, 1/9)", "equivalent_wavevectors": 2, "frequency_cm-1": 25, "speed_km_per_s": 4.4, "lifetime_ps": 50, "percent_of_heat": 4.1}, {"branch": 3, "at": "q = (0, 1/5, 1/9)", "equivalent_wavevectors": 4, "frequency_cm-1": 43, "speed_km_per_s": 4.7, "lifetime_ps": 16, "percent_of_heat": 3.2}, {"branch": 3, "at": "q = (0, 1/5, 0)", "equivalent_wavevectors": 2, "frequency_cm-1": 37, "speed_km_per_s": 5.2, "lifetime_ps": 21, "percent_of_heat": 3.2}, {"branch": 4, "at": "q = (1/7, 1/5, 0)", "equivalent_wavevectors": 4, "frequency_cm-1": 50, "speed_km_per_s": 4.8, "lifetime_ps": 15, "percent_of_heat": 3.2}, {"branch": 4, "at": "q = (1/7, 1/5, 1/9)", "equivalent_wavevectors": 8, "frequency_cm-1": 56, "speed_km_per_s": 4.4, "lifetime_ps": 9.1, "percent_of_heat": 2.9}, {"branch": 3, "at": "q = (1/7, 0, 1/9)", "equivalent_wavevectors": 4, "frequency_cm-1": 45, "speed_km_per_s": 4.8, "lifetime_ps": 12, "percent_of_heat": 2.4}, {"branch": 1, "at": "q = (1/7, 0, 0)", "equivalent_wavevectors": 2, "frequency_cm-1": 20, "speed_km_per_s": 2.8, "lifetime_ps": 50, "percent_of_heat": 2.2}], "heat_capacity_weighted_anharmonic_linewidth_percent_of_frequency": 2.9, "cubic_forces_at_classical_thermal_displacements_percent_of_harmonic": 18, "four_phonon_percent_of_heat_carrying_phonons_scattering": 9, "tunnelling_percent_of_conductivity": 12}, "structure": {"cell": {"a": 7.088, "b": 9.746, "c": 6.741}, "sites": [["Sr", "4c", 0.0768, 0.25, 0.4768], ["Hf", "4a", 0, 0, 0], ["S", "4c", 0.4823, 0.25, 0.5941], ["S", "8d", 0.1981, 0.548, 0.694]], "relaxed_in": "r²SCAN", "starting_structure": "a calculated one from the Materials Project"}, "ground_state": {"method": "r²SCAN", "program": "dft", "energy_above_hull_meV_per_atom": 7, "magnetic_order": "none"}, "notes_on_the_results": {"notes": ["The conductivity would be 9% higher without four-phonon scattering, and unchanged in the relaxation-time approximation.", "Our own correction for the longest sound waves, which phono3py's mesh samples poorly, gives 15% of the conductivity.", "Tunnelling isn't calculated again for the mean values without four-phonon scattering, with one isotope of each element and in grains, but is held at 0.26 W/(m K).", "By the fitted force constants, the lowest optical mode at Γ is 44 cm⁻¹, moving the atoms mostly along c, with 77% of its kinetic energy on Hf, 13% on S (12% on S2) and 10% on Sr; and the lowest mode of the waves that double the cell, at q = (0, 1/2, 0), is 36 cm⁻¹, moving the atoms mostly along c, with 63% of its kinetic energy on Hf, 19% on S (15% on S2) and 18% on Sr. Under 40 cm⁻¹ the fit can be off by tens of cm⁻¹, and can hide a weak instability.", "A separate calculation of its harmonic spectrum, by frozen waves, found no imaginary mode at its own wavevectors.", "The remaining notes are on the crystal's structure and ground state.", "The crystal lies 7 meV per atom above another structure of this formula, one from OQMD in space group Pnma too but with its atoms arranged differently."]}, "run_times": {"this_property": ["Drawing of randomly displaced supercells: 2 s on 4 vCPUs (AMD EPYC).", "r²SCAN single point, 74 runs: from 13 s (60 atoms, 6 k-points) to 83 s (100 atoms, 12 k-points) on 16 vCPUs, summing to 36 min.", "r²SCAN DFPT permittivity and Born charges with their ground state (20 atoms, 36 k-points, further k-points of its own for the field's response): 2.1 min on 16 vCPUs (AMD EPYC).", "phono3py and FourPhonon, phonon Boltzmann transport with three-phonon scattering and randomly sampled four-phonon processes, after a fit of force constants to given forces (20 atoms, 315 three-phonon q-points): 8.2 min on 16 vCPUs (Intel Xeon).", "Together these used 12 vCPU-hours."]}}